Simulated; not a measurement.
{"formula": "MnRh2Zn6", "space_group": "C2/m", "property": "Bader charges", "method": {"name": "r²SCAN, with Bader's analysis of the density", "program": "our DFT code", "known_error": "In our tests on over 100 crystals, our DFT code's and VASP's mean charges of an element differed by 0.01 e in the median, and by about 0.3 e at most, in perchlorates, where our DFT code's match a calculation with all the electrons."}, "notes": ["Sites are numbered by element in the order of the structure's list, and are given only where an element's atoms differ by 0.05 e or more.", "A Bader charge is not an oxidation state: in a salt it's usually smaller, and in an alloy it also counts how the atoms share the space.", "Our own script averages the atoms' charges, and gives any maximum of the density on a bond between two like atoms of a non-metal or metalloid to those atoms.", "Electrons between the atoms, as in an electride, count as an atom's unless the density has a maximum there.", "The remaining notes are on the crystal's structure and ground state.", "r²SCAN can give a metal moments that are too large, or that the real one lacks, and can choose the wrong order."], "values": {"mean_charges_e": {"Mn": 0.7, "Rh": -0.76, "Zn": 0.14}, "charges_of_unlike_sites_e": {"Zn1": 0.23, "Zn2": 0.18, "Zn3": 0.0}, "mean_basin_volumes_Å3": {"Mn": 11.2, "Rh": 17.6, "Zn": 12.9}}, "structure": {"cell": {"a": 11.658, "b": 3.673, "c": 6.115, "beta": 109.03}, "sites": [["Mn", "2a", 0, 0, 0], ["Rh", "4i", 0.439, 0, 0.6683], ["Zn", "4i", 0.1044, 0, 0.6607], ["Zn", "4i", 0.2226, 0, 0.335], ["Zn", "4i", 0.3363, 0, 0.0043]], "relaxed_in": "r²SCAN", "starting_structure": "a calculated one from the Alexandria database"}, "ground_state": {"method": "r²SCAN", "program": "our DFT code", "energy_above_hull_meV_per_atom": 52, "magnetic_order": "antiferromagnetic"}, "run_times": {"this_property": ["Our DFT code, r²SCAN single point with Bader charges (18 atoms, 392 k-points, spin-polarised): 1.8 min on 16 vCPUs (Intel Xeon)."]}}